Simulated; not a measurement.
{"formula": "Sr2DySbO6", "space_group": "P2_1/c", "property": "dielectric response", "method": {"name": "r²SCAN perturbation theory, at 0 K", "program": "our DFT code", "known_error": "In our tests against measurements, in r²SCAN, electronic permittivities of main-group and closed-shell compounds were typically 4% too high (65 crystals), and static ones under 20 were 4% off (85, mostly measured at room temperature); in oxides with 4f in the core, three electronic ones were within 7% and four static ones under 30 were 1 to 22% off."}, "notes": ["The indices and the reflectance, at normal incidence, hold well below the gap and above the vibrations, and the polarisability is by Clausius and Mossotti's relation. A single permittivity is a mean over directions, and the single index and the reflectance follow from the mean electronic permittivity. The principal indices are listed lowest first, and the birefringence is their spread.", "Tensors have x along a and y in the plane of a and b, and a Born tensor is that of the atom at its site's listed position, with a row for each direction of the field. An element's sites are numbered in the structure's order.", "The listed frequencies are harmonic, at Γ and transverse, with each degenerate set given once. Stability away from Γ wasn't calculated.", "The values leave out spin–orbit coupling.", "The remaining notes are on the crystal's structure and ground state.", "Dy is calculated as trivalent, with its 4f electrons held in the core, so their moment and levels are left out. Its PAW file is pslibrary's, regenerated with an added f projector that was set by agreement with VASP.", "The gap in r²SCAN is usually too narrow, but the 4f levels that are left out, above all Pr's and Tb's, can really lie inside a wide gap, and make the real one narrower still.", "The ground state's values with spin–orbit coupling are our DFT code's without it, plus the changes that VASP finds in r²SCAN, since our DFT code can't add it with our PAW files that hold 4f electrons in the core."], "caution": "The crystal's structure or ground state is in some doubt; see the notes after the results.", "values": {"static_permittivity": 16.8, "electronic_permittivity": 3.72, "ionic_permittivity": 13.0, "refractive_index": 1.93, "principal_refractive_indices": [1.925, 1.93, 1.934], "birefringence": 0.009, "reflectance_below_the_gap": 0.101, "electronic_polarisability_Å3_per_formula_unit": 16.0, "static_permittivity_tensor": [[15.6, 0, 0], [0, 17.1, 0], [0, 0, 17.6]], "electronic_permittivity_tensor": [[3.74, 0, 0], [0, 3.72, 0], [0, 0, 3.71]], "born_charges_e": [{"site": "Sr", "mean": 2.47, "tensor": [[2.52, -0.1, -0.01], [-0.11, 2.46, 0.01], [0, 0.01, 2.43]]}, {"site": "Dy", "mean": 4.14, "tensor": [[4.16, -0.21, 0.33], [0.12, 4.13, 0.07], [-0.22, 0.11, 4.14]]}, {"site": "Sb", "mean": 4.85, "tensor": [[4.82, -0.16, -0.26], [0.09, 4.86, -0.05], [0.17, -0.09, 4.86]]}, {"site": "O1", "mean": -2.33, "tensor": [[-1.94, -0.04, -0.06], [-0.09, -1.78, 0.02], [-0.02, 0, -3.25]]}, {"site": "O2", "mean": -2.33, "tensor": [[-2.57, 0.71, 0], [0.7, -2.57, 0.06], [0.01, 0.01, -1.84]]}, {"site": "O3", "mean": -2.32, "tensor": [[-2.51, -0.67, 0.04], [-0.72, -2.6, 0.05], [0.03, 0.09, -1.84]]}], "infrared_active_frequencies_cm-1": [88, 92, 103, 112, 122, 130, 133, 142, 146, 182, 191, 193, 198, 200, 212, 252, 255, 271, 275, 304, 324, 329, 342, 352, 373, 386, 455, 598, 599, 602, 608, 610, 615], "permittivity_that_each_adds": [0.0, 0.15, 0.34, 0.77, 0.33, 0.0, 1.19, 0.94, 0.74, 0.61, 1.15, 1.46, 0.87, 0.57, 0.03, 0.02, 0.01, 0.06, 0.06, 0.2, 0.06, 0.77, 0.82, 0.95, 0.02, 0.01, 0.01, 0.03, 0.06, 0.23, 0.28, 0.04, 0.26], "other_optical_frequencies_cm-1": [99, 112, 114, 127, 138, 143, 151, 154, 171, 215, 247, 264, 339, 366, 395, 405, 410, 438, 571, 574, 576, 701, 733, 747], "highest_polar_longitudinal_frequency_cm-1": 716}, "measured": ["Measured on Sr2DySbO6 (tetragonal): static permittivity 11.1 (at 1 MHz)."], "structure": {"cell": {"a": 5.815, "b": 5.865, "c": 10.07, "beta": 125.04}, "sites": [["Sr", "4e", 0.2583, 0.0329, 0.7505], ["Dy", "2a", 0, 0, 0], ["Sb", "2d", 0.5, 0, 0.5], ["O", "4e", 0.1894, 0.02, 0.2651], ["O", "4e", 0.2683, 0.7007, 0.039], ["O", "4e", 0.3437, 0.2279, 0.0413]], "relaxed_in": "r²SCAN", "starting_structure": "a calculated one from the Materials Project"}, "ground_state": {"method": "r²SCAN", "program": "our DFT code", "energy_above_hull_meV_per_atom": 0, "magnetic_order_without_4f_moments": "none"}, "notes_on_the_results": {"notes": ["Of the 13.0 that the ions add to the mean permittivity, 1.46 comes from the vibration at 193 cm⁻¹ (kinetic energy 47% Dy, 30% O and 22% Sb), 1.19 from that at 133 cm⁻¹ (62% Sr, 19% Dy and 11% Sb) and 1.15 from that at 191 cm⁻¹ (56% Dy, 28% O and 11% Sb). The lowest vibration that adds 0.1 or more is at 92 cm⁻¹ (49% Dy and 43% Sr), and adds 0.15. The polar vibrations' mean frequency, weighted by what each adds and taken over inverse squares, is 173 cm⁻¹.", "The lowest optical vibration's kinetic energy is 43% Sr, 35% Dy, 12% O and 11% Sb, and the highest one's 100% O.", "The structure's symmetry forbids piezoelectricity.", "The remaining notes are on the crystal's structure and ground state.", "Learned potentials relaxed some other structures of this formula and put them higher, and DFT didn't calculate them, so one may still be lower."]}, "run_times": {"this_property": ["Our DFT code, r²SCAN DFPT Γ-point phonons, permittivity and Born charges with their ground state (20 atoms, 36 k-points, 144-point k-mesh for the field's response in a reduced basis): 8.0 min on 16 vCPUs (AMD EPYC)."]}}